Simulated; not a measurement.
{"material": "MgS₀.₂₅Se₀.₇₅/GaAs₀.₁₈₇₅Sb₀.₈₁₂₅ on InP(110)", "family": "junctions between semiconductors of different families", "design": {"substrate": "InP", "face": "110", "first": "MgS0.25Se0.75", "second": "GaAs0.1875Sb0.8125"}, "junction": "MgS₀.₂₅Se₀.₇₅/GaAs₀.₁₈₇₅Sb₀.₈₁₂₅ on InP(110)", "substrate": "InP", "face": "110", "method": "VASP. Each layer is strained to the substrate's lattice and relaxed in r²SCAN+rVV10. Its band edges are HSE06's, plus the shift that spin–orbit coupling gives the valence edge in r²SCAN. A superlattice of the two, relaxed in r²SCAN, lines them up. An alloy's conduction edge is the centre of its lowest unfolded valley. Its valence edge comes from the centre of its cell's three top levels, split again by the standard three-band formula, with its parents' calculated splitting under this strain and the cell's own strength of spin–orbit coupling.", "check_against_measurements": {"summary": "Against 14 measured junctions between families, the barrier for holes missed by 0.38 eV on average and by up to 0.75. Ten have germanium or its tin alloy as one side, six of them from one laboratory, and all ten steps came out too large in size. Only two join a III–V to a II–VI, and both came out about 0.2 eV too small. The other two, with silicon and copper chloride, came out 0.6 eV too small, and silicon-rich layers were left out of these rules after that was seen. Ten were measured on (001), where the offset depends on the interface's make-up, and all were calculated on (110). Barriers for electrons missed by 0.34 on average, their changes were no better than predicting none, and the gaps weren't scored.", "properties": {"barrier for holes": {"bar": "missed, with values 0.38 eV off on average against a bar of 0.34, though its error in a change is 0.17 where predicting no change has 0.49", "least_change_taken_as_resolved": "0.65 eV"}}, "failed": {"barrier for electrons": "an error in a change of 0.34 eV, against a bar of 0.17 and 0.33 for predicting no change"}}, "limits": "The atoms are at rest and the interfaces abrupt. Each layer is taken as coherent and uniform, whether or not it could be grown so. This method's gaps are mostly too small, by up to about 0.3 eV in cubic III–V compounds, 0.5 in cubic II–VI ones and 0.9 in ZnO, so it can close a narrow gap that is really open. Real interfaces between families mix and dope each other, which is left out. Against the centre of the top levels in cells of 256 atoms, in r²SCAN without spin–orbit coupling, an alloy's valence edge was mostly within 0.04 eV, but up to 0.12 too low in alloys of very unlike anions, whose highest, partly localised level lay up to 0.18 above it. The small cell also mixes the valleys, so the conduction edge can lie 0.3 eV above the cell's lowest level, and is then uncertain by about 0.1.", "definition": "A barrier is the step in energy that a carrier meets in passing from the first layer into the second, as the mean of the superlattice's two interfaces. For electrons it is the second layer's conduction edge less the first's, and for holes the first layer's valence edge less the second's.", "barriers_eV": {"HSE06": {"electrons": -0.204, "holes": -2.712}, "HSE06 with spin–orbit coupling": {"electrons": -0.204, "holes": -2.785}}, "alignment_as_calculated": "of type I, with both carriers in the second layer, though its smaller barrier is near enough to zero for the method's error to change the type", "first_layer": {"material": "MgS0.25Se0.75", "cell": "one special quasirandom structure of 32 atoms", "unstrained_a_by_Vegards_law_A": 5.862, "mean_strain_in_plane_percent": 0.39, "strain_along_growth_axis_percent": -0.46, "mean_tensile_stress_in_plane_GPa": 0.4, "mean_bond_lengths_A": {"Mg–S": 2.473, "Mg–Se": 2.565}, "band_gap_eV": {"HSE06": 3.709, "HSE06 with spin–orbit coupling": 3.614}, "HSE06_valleys_above_conduction_edge_eV": {"Γ": [0.0], "X": [0.61, 0.61, 0.61], "Δ": [0.79, 0.79, 0.79], "L": [1.64, 1.64, 1.68, 1.68]}, "splitting_of_top_two_valence_bands_from_its_parents_under_this_strain_eV": 0.028, "small_cells_own_highest_level_above_the_valence_edge_eV": 0.027, "structure_before_relaxing": {"cell_A": [[8.323, 0.0, 0.0], [0.0, 11.77, 0.0], [0.0, 0.0, 8.271]], "symbols": ["Mg", "S", "Mg", "S", "Mg", "Se", "Mg", "Se", "Mg", "Se", "Mg", "S", "Mg", "Se", "Mg", "S", "Mg", "Se", "Mg", "Se", "Mg", "Se", "Mg", "Se", "Mg", "Se", "Mg", "Se", "Mg", "Se", "Mg", "Se"], "positions_A": [[0.0, 0.0, 1.034], [0.0, 1.471, 3.102], [2.081, 2.942, 3.102], [2.081, 4.414, 1.034], [0.0, 0.0, 5.169], [0.0, 1.471, 7.237], [2.081, 2.942, 7.237], [2.081, 4.414, 5.169], [0.0, 5.885, 1.034], [0.0, 7.356, 3.102], [2.081, 8.828, 3.102], [2.081, 10.299, 1.034], [0.0, 5.885, 5.169], [0.0, 7.356, 7.237], [2.081, 8.828, 7.237], [2.081, 10.299, 5.169], [4.161, 0.0, 1.034], [4.161, 1.471, 3.102], [6.242, 2.942, 3.102], [6.242, 4.414, 1.034], [4.161, 0.0, 5.169], [4.161, 1.471, 7.237], [6.242, 2.942, 7.237], [6.242, 4.414, 5.169], [4.161, 5.885, 1.034], [4.161, 7.356, 3.102], [6.242, 8.828, 3.102], [6.242, 10.299, 1.034], [4.161, 5.885, 5.169], [4.161, 7.356, 7.237], [6.242, 8.828, 7.237], [6.242, 10.299, 5.169]]}, "structure_after_relaxing": {"cell_A": [[8.323, 0.0, 0.0], [0.0, 11.77, 0.0], [0.0, 0.0, 8.252]], "symbols": ["Mg", "S", "Mg", "S", "Mg", "Se", "Mg", "Se", "Mg", "Se", "Mg", "S", "Mg", "Se", "Mg", "S", "Mg", "Se", "Mg", "Se", "Mg", "Se", "Mg", "Se", "Mg", "Se", "Mg", "Se", "Mg", "Se", "Mg", "Se"], "positions_A": [[0.064, -0.018, 1.094], [0.037, 1.45, 3.083], [2.018, 2.94, 3.035], [2.067, 4.406, 1.046], [0.072, 0.021, 5.1], [0.039, 1.448, 7.237], [2.079, 2.996, 7.282], [2.066, 4.401, 5.144], [0.062, 5.851, 1.032], [0.034, 7.392, 3.079], [2.082, 8.939, 3.094], [2.068, 10.312, 1.037], [0.002, 5.91, 5.157], [0.035, 7.39, 7.235], [2.079, 8.945, 7.215], [2.068, 10.325, 5.147], [4.095, -0.066, 1.036], [4.123, 1.463, 3.083], [6.304, 2.831, 3.093], [6.257, 4.393, 1.047], [4.091, -0.036, 5.156], [4.125, 1.456, 7.234], [6.245, 2.889, 7.222], [6.257, 4.387, 5.142], [4.1, 5.814, 1.041], [4.127, 7.379, 3.08], [6.239, 8.822, 3.093], [6.252, 10.328, 1.037], [4.16, 5.872, 5.148], [4.127, 7.372, 7.234], [6.243, 8.826, 7.222], [6.255, 10.341, 5.152]]}}, "second_layer": {"material": "GaAs0.1875Sb0.8125", "cell": "one special quasirandom structure of 32 atoms", "unstrained_a_by_Vegards_law_A": 6.023, "mean_strain_in_plane_percent": -2.29, "strain_along_growth_axis_percent": 1.47, "mean_tensile_stress_in_plane_GPa": -3.1, "mean_bond_lengths_A": {"Ga–As": 2.467, "Ga–Sb": 2.61}, "band_gap_eV": {"HSE06": 0.793, "HSE06 with spin–orbit coupling": 0.625}, "HSE06_valleys_above_conduction_edge_eV": {"L": [0.41, 0.41, 0.0, 0.0], "Γ": [0.02], "Δ": [0.53, 0.52, 0.23], "X": [0.61, 0.57, 0.24]}, "splitting_of_top_two_valence_bands_from_its_parents_under_this_strain_eV": 0.163, "small_cells_own_highest_level_above_the_valence_edge_eV": 0.004, "structure_before_relaxing": {"cell_A": [[8.323, 0.0, 0.0], [0.0, 11.77, 0.0], [0.0, 0.0, 8.637]], "symbols": ["Ga", "As", "Ga", "As", "Ga", "Sb", "Ga", "Sb", "Ga", "As", "Ga", "Sb", "Ga", "Sb", "Ga", "Sb", "Ga", "Sb", "Ga", "Sb", "Ga", "Sb", "Ga", "Sb", "Ga", "Sb", "Ga", "Sb", "Ga", "Sb", "Ga", "Sb"], "positions_A": [[0.0, 0.0, 1.08], [0.0, 1.471, 3.239], [2.081, 2.942, 3.239], [2.081, 4.414, 1.08], [0.0, 0.0, 5.398], [0.0, 1.471, 7.557], [2.081, 2.942, 7.557], [2.081, 4.414, 5.398], [0.0, 5.885, 1.08], [0.0, 7.356, 3.239], [2.081, 8.828, 3.239], [2.081, 10.299, 1.08], [0.0, 5.885, 5.398], [0.0, 7.356, 7.557], [2.081, 8.828, 7.557], [2.081, 10.299, 5.398], [4.161, 0.0, 1.08], [4.161, 1.471, 3.239], [6.242, 2.942, 3.239], [6.242, 4.414, 1.08], [4.161, 0.0, 5.398], [4.161, 1.471, 7.557], [6.242, 2.942, 7.557], [6.242, 4.414, 5.398], [4.161, 5.885, 1.08], [4.161, 7.356, 3.239], [6.242, 8.828, 3.239], [6.242, 10.299, 1.08], [4.161, 5.885, 5.398], [4.161, 7.356, 7.557], [6.242, 8.828, 7.557], [6.242, 10.299, 5.398]]}, "structure_after_relaxing": {"cell_A": [[8.323, 0.0, 0.0], [0.0, 11.77, 0.0], [0.0, 0.0, 8.643]], "symbols": ["Ga", "As", "Ga", "As", "Ga", "Sb", "Ga", "Sb", "Ga", "As", "Ga", "Sb", "Ga", "Sb", "Ga", "Sb", "Ga", "Sb", "Ga", "Sb", "Ga", "Sb", "Ga", "Sb", "Ga", "Sb", "Ga", "Sb", "Ga", "Sb", "Ga", "Sb"], "positions_A": [[0.0, 0.098, 1.18], [0.021, 1.489, 3.221], [1.993, 2.96, 3.152], [2.037, 4.4, 1.122], [0.016, 0.126, 5.3], [0.014, 1.471, 7.58], [2.054, 3.061, 7.672], [2.047, 4.384, 5.38], [0.086, 5.899, 1.172], [0.022, 7.311, 3.223], [1.987, 8.763, 3.238], [2.046, 10.28, 1.112], [0.01, 5.978, 5.301], [0.018, 7.305, 7.573], [2.059, 8.877, 7.556], [2.047, 10.287, 5.362], [4.166, -0.012, 1.099], [4.15, 1.481, 3.224], [6.339, 2.883, 3.231], [6.265, 4.403, 1.111], [4.15, 0.021, 5.386], [4.143, 1.483, 7.584], [6.26, 2.991, 7.563], [6.278, 4.397, 5.364], [4.055, 5.798, 1.103], [4.147, 7.313, 3.229], [6.342, 8.734, 3.226], [6.281, 10.274, 1.114], [4.155, 5.875, 5.391], [4.142, 7.318, 7.582], [6.264, 8.845, 7.573], [6.279, 10.284, 5.366]]}}, "superlattice_before_relaxing": {"cell_A": [[8.323, 0.0, 0.0], [0.0, 11.77, 0.0], [0.0, 0.0, 33.791]], "symbols": ["Mg", "S", "Mg", "S", "Mg", "Se", "Mg", "Se", "Mg", "Se", "Mg", "S", "Mg", "Se", "Mg", "S", "Mg", "Se", "Mg", "Se", "Mg", "Se", "Mg", "Se", "Mg", "Se", "Mg", "Se", "Mg", "Se", "Mg", "Se", "Mg", "S", "Mg", "S", "Mg", "Se", "Mg", "Se", "Mg", "Se", "Mg", "S", "Mg", "Se", "Mg", "S", "Mg", "Se", "Mg", "Se", "Mg", "Se", "Mg", "Se", "Mg", "Se", "Mg", "Se", "Mg", "Se", "Mg", "Se", "Ga", "As", "Ga", "As", "Ga", "Sb", "Ga", "Sb", "Ga", "As", "Ga", "Sb", "Ga", "Sb", "Ga", "Sb", "Ga", "Sb", "Ga", "Sb", "Ga", "Sb", "Ga", "Sb", "Ga", "Sb", "Ga", "Sb", "Ga", "Sb", "Ga", "Sb", "Ga", "As", "Ga", "As", "Ga", "Sb", "Ga", "Sb", "Ga", "As", "Ga", "Sb", "Ga", "Sb", "Ga", "Sb", "Ga", "Sb", "Ga", "Sb", "Ga", "Sb", "Ga", "Sb", "Ga", "Sb", "Ga", "Sb", "Ga", "Sb", "Ga", "Sb"], "positions_A": [[0.064, 11.752, 1.094], [0.037, 1.45, 3.083], [2.018, 2.94, 3.035], [2.067, 4.406, 1.046], [0.072, 0.021, 5.1], [0.039, 1.448, 7.237], [2.079, 2.996, 7.282], [2.066, 4.401, 5.144], [0.062, 5.851, 1.032], [0.034, 7.392, 3.079], [2.082, 8.939, 3.094], [2.068, 10.312, 1.037], [0.002, 5.91, 5.157], [0.035, 7.39, 7.235], [2.079, 8.945, 7.215], [2.068, 10.325, 5.147], [4.095, 11.704, 1.036], [4.123, 1.463, 3.083], [6.304, 2.831, 3.093], [6.257, 4.393, 1.047], [4.091, 11.734, 5.156], [4.125, 1.456, 7.234], [6.245, 2.889, 7.222], [6.257, 4.387, 5.142], [4.1, 5.814, 1.041], [4.127, 7.379, 3.08], [6.239, 8.822, 3.093], [6.252, 10.328, 1.037], [4.16, 5.872, 5.148], [4.127, 7.372, 7.234], [6.243, 8.826, 7.222], [6.255, 10.341, 5.152], [0.064, 11.752, 9.346], [0.037, 1.45, 11.335], [2.018, 2.94, 11.288], [2.067, 4.406, 9.299], [0.072, 0.021, 13.353], [0.039, 1.448, 15.489], [2.079, 2.996, 15.534], [2.066, 4.401, 13.396], [0.062, 5.851, 9.284], [0.034, 7.392, 11.332], [2.082, 8.939, 11.347], [2.068, 10.312, 9.289], [0.002, 5.91, 13.409], [0.035, 7.39, 15.487], [2.079, 8.945, 15.467], [2.068, 10.325, 13.4], [4.095, 11.704, 9.288], [4.123, 1.463, 11.336], [6.304, 2.831, 11.345], [6.257, 4.393, 9.3], [4.091, 11.734, 13.408], [4.125, 1.456, 15.486], [6.245, 2.889, 15.475], [6.257, 4.387, 13.394], [4.1, 5.814, 9.293], [4.127, 7.379, 11.332], [6.239, 8.822, 11.346], [6.252, 10.328, 9.29], [4.16, 5.872, 13.401], [4.127, 7.372, 15.487], [6.243, 8.826, 15.474], [6.255, 10.341, 13.404], [0.0, 0.098, 17.685], [0.021, 1.489, 19.725], [1.993, 2.96, 19.656], [2.037, 4.4, 17.626], [0.016, 0.126, 21.805], [0.014, 1.471, 24.085], [2.054, 3.061, 24.176], [2.047, 4.384, 21.885], [0.086, 5.899, 17.677], [0.022, 7.311, 19.727], [1.987, 8.763, 19.743], [2.046, 10.28, 17.617], [0.01, 5.978, 21.806], [0.018, 7.305, 24.077], [2.059, 8.877, 24.06], [2.047, 10.287, 21.867], [4.166, 11.758, 17.604], [4.15, 1.481, 19.728], [6.339, 2.883, 19.736], [6.265, 4.403, 17.615], [4.15, 0.021, 21.891], [4.143, 1.483, 24.088], [6.26, 2.991, 24.067], [6.278, 4.397, 21.869], [4.055, 5.798, 17.608], [4.147, 7.313, 19.734], [6.342, 8.734, 19.731], [6.281, 10.274, 17.619], [4.155, 5.875, 21.896], [4.142, 7.318, 24.087], [6.264, 8.845, 24.078], [6.279, 10.284, 21.87], [0.0, 0.098, 26.328], [0.021, 1.489, 28.369], [1.993, 2.96, 28.3], [2.037, 4.4, 26.27], [0.016, 0.126, 30.448], [0.014, 1.471, 32.728], [2.054, 3.061, 32.819], [2.047, 4.384, 30.528], [0.086, 5.899, 26.32], [0.022, 7.311, 28.371], [1.987, 8.763, 28.386], [2.046, 10.28, 26.26], [0.01, 5.978, 30.449], [0.018, 7.305, 32.72], [2.059, 8.877, 32.704], [2.047, 10.287, 30.51], [4.166, 11.758, 26.247], [4.15, 1.481, 28.371], [6.339, 2.883, 28.379], [6.265, 4.403, 26.258], [4.15, 0.021, 30.534], [4.143, 1.483, 32.732], [6.26, 2.991, 32.711], [6.278, 4.397, 30.512], [4.055, 5.798, 26.251], [4.147, 7.313, 28.377], [6.342, 8.734, 28.374], [6.281, 10.274, 26.262], [4.155, 5.875, 30.539], [4.142, 7.318, 32.73], [6.264, 8.845, 32.721], [6.279, 10.284, 30.514]]}, "superlattice_after_relaxing": {"cell_A": [[8.323, 0.0, 0.0], [0.0, 11.77, 0.0], [0.0, 0.0, 33.791]], "symbols": ["Mg", "S", "Mg", "S", "Mg", "Se", "Mg", "Se", "Mg", "Se", "Mg", "S", "Mg", "Se", "Mg", "S", "Mg", "Se", "Mg", "Se", "Mg", "Se", "Mg", "Se", "Mg", "Se", "Mg", "Se", "Mg", "Se", "Mg", "Se", "Mg", "S", "Mg", "S", "Mg", "Se", "Mg", "Se", "Mg", "Se", "Mg", "S", "Mg", "Se", "Mg", "S", "Mg", "Se", "Mg", "Se", "Mg", "Se", "Mg", "Se", "Mg", "Se", "Mg", "Se", "Mg", "Se", "Mg", "Se", "Ga", "As", "Ga", "As", "Ga", "Sb", "Ga", "Sb", "Ga", "As", "Ga", "Sb", "Ga", "Sb", "Ga", "Sb", "Ga", "Sb", "Ga", "Sb", "Ga", "Sb", "Ga", "Sb", "Ga", "Sb", "Ga", "Sb", "Ga", "Sb", "Ga", "Sb", "Ga", "As", "Ga", "As", "Ga", "Sb", "Ga", "Sb", "Ga", "As", "Ga", "Sb", "Ga", "Sb", "Ga", "Sb", "Ga", "Sb", "Ga", "Sb", "Ga", "Sb", "Ga", "Sb", "Ga", "Sb", "Ga", "Sb", "Ga", "Sb", "Ga", "Sb"], "positions_A": [[0.076, 11.605, 1.15], [0.041, 1.276, 3.141], [2.021, 2.735, 3.018], [2.075, 4.235, 1.034], [0.078, -0.17, 5.134], [0.034, 1.281, 7.25], [2.078, 2.818, 7.278], [2.073, 4.213, 5.128], [0.074, 5.662, 1.084], [0.04, 7.207, 3.126], [2.082, 8.743, 3.121], [2.068, 10.165, 1.089], [0.01, 5.713, 5.191], [0.037, 7.204, 7.261], [2.072, 8.768, 7.214], [2.069, 10.144, 5.157], [4.086, 11.56, 1.079], [4.129, 1.285, 3.142], [6.309, 2.634, 3.098], [6.249, 4.256, 1.094], [4.092, 11.542, 5.192], [4.13, 1.286, 7.251], [6.247, 2.729, 7.211], [6.253, 4.215, 5.129], [4.088, 5.66, 1.114], [4.125, 7.209, 3.15], [6.244, 8.617, 3.08], [6.254, 10.195, 1.054], [4.155, 5.697, 5.197], [4.125, 7.206, 7.264], [6.249, 8.648, 7.217], [6.26, 10.152, 5.135], [0.069, 11.592, 9.357], [0.036, 1.274, 11.348], [2.018, 2.748, 11.269], [2.071, 4.226, 9.295], [0.075, -0.154, 13.373], [0.041, 1.361, 15.488], [2.067, 2.924, 15.576], [2.075, 4.213, 13.366], [0.07, 5.669, 9.313], [0.036, 7.206, 11.371], [2.079, 8.757, 11.288], [2.068, 10.15, 9.263], [0.009, 5.691, 13.44], [0.036, 7.2, 15.521], [2.065, 8.736, 15.285], [2.068, 10.171, 13.295], [4.096, 11.539, 9.304], [4.131, 1.287, 11.356], [6.31, 2.654, 11.29], [6.253, 4.234, 9.275], [4.086, 11.563, 13.437], [4.114, 1.353, 15.502], [6.246, 2.769, 15.389], [6.249, 4.225, 13.304], [4.092, 5.651, 9.314], [4.125, 7.211, 11.352], [6.244, 8.642, 11.319], [6.258, 10.159, 9.276], [4.152, 5.683, 13.404], [4.121, 7.192, 15.489], [6.25, 8.643, 15.41], [6.253, 10.177, 13.362], [0.006, 0.199, 17.739], [0.021, 1.692, 19.705], [1.997, 3.17, 19.678], [2.023, 4.539, 17.632], [0.017, 0.311, 21.776], [0.017, 1.656, 24.062], [2.051, 3.25, 24.187], [2.047, 4.577, 21.904], [0.067, 6.001, 17.764], [0.012, 7.521, 19.721], [1.987, 8.973, 19.727], [2.028, 10.37, 17.527], [0.007, 6.166, 21.786], [0.017, 7.495, 24.06], [2.056, 9.069, 24.084], [2.045, 10.467, 21.874], [4.156, 11.823, 17.658], [4.147, 1.672, 19.694], [6.334, 3.094, 19.74], [6.275, 4.491, 17.548], [4.144, 0.208, 21.86], [4.138, 1.674, 24.059], [6.261, 3.174, 24.085], [6.274, 4.585, 21.885], [4.066, 5.879, 17.673], [4.153, 7.521, 19.703], [6.34, 8.966, 19.734], [6.295, 10.384, 17.554], [4.154, 6.072, 21.865], [4.144, 7.514, 24.065], [6.266, 9.039, 24.09], [6.276, 10.479, 21.887], [0.0, 0.293, 26.312], [0.022, 1.697, 28.342], [1.999, 3.165, 28.299], [2.038, 4.598, 26.266], [0.016, 0.334, 30.402], [0.011, 1.523, 32.737], [2.064, 3.085, 32.685], [2.041, 4.597, 30.523], [0.08, 6.087, 26.297], [0.022, 7.506, 28.338], [1.993, 8.952, 28.434], [2.047, 10.472, 26.292], [0.011, 6.211, 30.422], [0.008, 7.426, 32.735], [2.06, 8.992, 32.755], [2.039, 10.476, 30.575], [4.165, 11.953, 26.216], [4.148, 1.675, 28.341], [6.334, 3.087, 28.422], [6.262, 4.588, 26.278], [4.147, 0.209, 30.489], [4.153, 1.551, 32.733], [6.262, 3.056, 32.686], [6.283, 4.606, 30.569], [4.058, 5.991, 26.225], [4.149, 7.494, 28.359], [6.339, 8.922, 28.384], [6.28, 10.469, 26.272], [4.153, 6.092, 30.54], [4.152, 7.451, 32.774], [6.259, 8.962, 32.662], [6.283, 10.485, 30.51]]}, "run_times": ["r²SCAN+rVV10 relaxation of a strained layer in VASP, 2 runs (32 atoms): 1,627 to 2,522 s each on 16 vCPUs (Intel Xeon).", "r²SCAN and HSE06 levels of a strained layer in VASP, 2 runs (32 atoms): 1,040 to 2,645 s each on 16 vCPUs (Intel Xeon).", "r²SCAN levels of a strained layer, without and with spin–orbit coupling, in VASP, 2 runs (32 atoms): 373 to 841 s each on 16 vCPUs (AMD EPYC, Intel Xeon).", "r²SCAN relaxation of the superlattice in VASP (128 atoms): 3,365 s on 60 vCPUs (Intel Xeon)."]}